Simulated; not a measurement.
{"formula": "CaMgSi2", "space_group": "Pnma", "property": "Bader charges", "method": {"name": "r²SCAN, with Bader's analysis of the density", "program": "our DFT code", "known_error": "In our tests on over 100 crystals, our DFT code's and VASP's mean charges of an element differed by 0.01 e in the median, and by about 0.3 e at most, in perchlorates, where our DFT code's match a calculation with all the electrons."}, "notes": ["Sites are numbered by element in the order of the structure's list, and are given only where an element's atoms differ by 0.05 e or more.", "A Bader charge is not an oxidation state: in a salt it's usually smaller, and in an alloy it also counts how the atoms share the space.", "Our own script averages the atoms' charges, and gives any maximum of the density on a bond between two like atoms of a non-metal or metalloid to those atoms.", "Electrons between the atoms, as in an electride, count as an atom's unless the density has a maximum there."], "values": {"mean_charges_e": {"Ca": 1.36, "Mg": 1.52, "Si": -1.44}, "charges_of_unlike_sites_e": {"Si1": -1.57, "Si2": -1.31}, "mean_basin_volumes_Å3": {"Ca": 14.7, "Mg": 6.9, "Si": 31.3}}, "structure": {"cell": {"a": 6.792, "b": 4.399, "c": 11.263}, "sites": [["Ca", "4c", 0.1426, 0.25, 0.1512], ["Mg", "4c", 0.1455, 0.25, 0.4434], ["Si", "4c", 0.0307, 0.25, 0.6671], ["Si", "4c", 0.1772, 0.25, 0.8585]], "relaxed_in": "r²SCAN", "starting_structure": "a calculated one from the Alexandria database"}, "ground_state": {"method": "r²SCAN", "program": "our DFT code", "energy_above_hull_meV_per_atom": 27, "magnetic_order": "none"}, "run_times": {"this_property": ["Our DFT code, r²SCAN single point with Bader charges (16 atoms, 288 k-points): 9 s on 16 vCPUs (Intel Xeon)."]}}